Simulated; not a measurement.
{"formula": "CdTiSiO5", "space_group": "C2/c", "property": "spin–orbit splittings at the band edges", "method": {"name": "r²SCAN with spin–orbit coupling", "program": "dft", "known_error": "In our tests on 11 semiconductors with no atom heavier than tellurium, r²SCAN's split-off energies were typically 5% under the measured ones (in Carrier and Wei, arXiv:cond-mat/0403409), while its gaps are usually too narrow, and its spin splittings have had only one test against measurement (Sakano et al., arXiv:1205.3005)."}, "notes": ["The bands, and so the gap, were made self-consistent with spin–orbit coupling, with no atom moved.", "The crystal has an inversion, which with time reversal keeps every level twofold, so no band's spins are split.", "Coordinates of k are in the reciprocal axes of the conventional cell.", "The remaining notes are on the crystal's structure and ground state.", "In a wide-gap oxide of Ti, V, Nb, Ta, Mo or W, the gap in r²SCAN is typically 0 to 15% below the measured edge of absorption, by our tests."], "values": {"r²SCAN_gap_without_the_coupling_eV": 3.02, "r²SCAN_gap_with_the_coupling_eV": 3.01, "valence_top_at": "near k = (0.43, 0.5, −0.42)", "conduction_bottom_at": "Γ", "valence_spin_splitting_meV": 0, "valence_spin_splitting_coefficient_α_eV_Å": 0, "conduction_spin_splitting_meV": 0, "conduction_spin_splitting_coefficient_α_eV_Å": 0}, "structure": {"cell": {"a": 6.561, "b": 8.603, "c": 7.091, "beta": 114.21}, "sites": [["Cd", "4e", 0, 0.3298, 0.25], ["Ti", "4a", 0, 0, 0], ["Si", "4e", 0, 0.6797, 0.25], ["O", "4e", 0, 0.0739, 0.25], ["O", "8f", 0.1041, 0.2118, 0.6217], ["O", "8f", 0.1848, 0.4379, 0.911]], "relaxed_in": "r²SCAN", "starting_structure": "a calculated one from the Alexandria database"}, "ground_state": {"method": "r²SCAN", "program": "dft", "energy_above_hull_meV_per_atom": 7, "magnetic_order": "none"}, "notes_on_the_results": {"notes": ["Without the coupling, neither edge is a threefold level that lies clear of the other bands, so no split-off energy is given."]}, "run_times": {"this_property": ["r²SCAN+SOC single point with band energies (16 atoms, 48 k-points, with a search for the band edges over many further k-points): 6 s on 16 vCPUs (AMD EPYC)."]}}